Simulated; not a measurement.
{"formula": "Mg3Ag2Zn4", "space_group": "C2/m", "property": "relaxed structure and formation energy", "method": {"name": "r²SCAN", "program": "dft", "known_error": "On alloys and other crystals with few anions or none in our tests, it missed measured formation enthalpies by 0.05 eV per atom and volumes by 1.5% on average. Its competing phases and elements may have used any of our builds. Put on one zero, their energies agreed within 0.13 meV per atom in nine of ten, but about one magnetic run in fifty ended in another state."}, "notes": ["A learned potential took the relaxation's first steps, and DFT finished it. No distortion of lower symmetry was looked for, except any that an order of spins or orbitals brings, so the crystal may be unstable against one.", "The hull is built from a list of measured and predicted phases of these elements, in the same method. Most of those were relaxed by a learned potential and then loosely by DFT, which in a few left the potential's cell as it was.", "In our tests the cohesive energies of 22 transition metals missed by 0.4 eV per atom on average, and a compound carries its elements' errors in proportion.", "The states at the Fermi level are averaged over about 0.1 eV.", "A label such as Mg1 counts that element's sites, in the structure's order.", "The formation energy is relative to hcp Mg, fcc Ag and hcp Zn.", "Our list of phases has no other structure of this formula, so none was compared."], "structure": {"cell": {"a": 13.066, "b": 4.503, "c": 5.362, "beta": 101.69}, "sites": [["Mg", "2a", 0, 0, 0], ["Mg", "4i", 0.1628, 0, 0.5522], ["Ag", "4i", 0.3779, 0, 0.7898], ["Zn", "4i", 0.2309, 0, 0.0998], ["Zn", "4i", 0.4317, 0, 0.3003]], "relaxed_in": "r²SCAN", "before_relaxation": {"source": "a calculated one from the Alexandria database", "space_group": "C2/m", "cell": {"a": 13.223, "b": 4.535, "c": 5.461, "beta": 102.09}, "sites": [["Mg", "2a", 0, 0, 0], ["Mg", "4i", 0.1605, 0, 0.5525], ["Ag", "4i", 0.376, 0, 0.787], ["Zn", "4i", 0.231, 0, 0.1053], ["Zn", "4i", 0.4326, 0, 0.2974]]}}, "values": {"formation_energy_eV_per_atom": -0.085, "energy_above_hull_meV_per_atom": 89, "cohesive_energy_eV_per_atom": 1.95, "band_gap_eV": 0.0, "states_at_fermi_level_per_eV_per_atom": 0.22, "unenhanced_sommerfeld_coefficient_mJ_per_K2_per_mol_of_atoms": 0.51, "density_g_per_cm3": 5.91, "volume_Å3_per_atom": 17.16, "magnetic_order": "none", "dimensions_of_bonding": 3, "is_polar": false, "nearest_neighbours_Å": {"Zn–Zn": 2.49, "Ag–Zn": 2.63, "Mg–Zn": 2.75, "Mg–Ag": 2.84}, "neighbours": {"Mg1": "4 Ag at 2.86 Å, 6 Zn (2 at 2.96 and 4 at 3.01 Å) and 4 Mg (2 at 3.28 and 2 at 3.52 Å)", "Mg2": "6 Zn at 2.75 to 3.07 Å, 3 Ag (1 at 2.84 and 2 at 2.88 Å) and 4 Mg (1 at 3.28, 2 at 3.33 and 1 at 3.52 Å)", "Ag": "6 Zn at 2.63 to 2.85 Å and 5 Mg (1 at 2.84, 2 at 2.86 and 2 at 2.88 Å)", "Zn1": "3 Zn (2 at 2.58 and 1 at 2.63 Å), 5 Mg at 2.75 to 3.07 Å and 3 Ag (1 at 2.78 and 2 at 2.79 Å)", "Zn2": "2 Zn at 2.49 and 2.63 Å, 3 Ag (1 at 2.63, 1 at 2.68 and 1 at 2.85 Å) and 4 Mg (2 at 2.76 and 2 at 3.01 Å)"}, "shortest_distances_of_other_pairs_Å": {"Ag–Ag": 3.51}, "lowest_mixture_of_other_formulas": [{"formula": "Mg2AgZn3", "space_group": "R-3m", "share_of_atoms": 0.667, "formation_energy_eV_per_atom": -0.176, "structure_is_from": "Alexandria"}, {"formula": "MgAgZn", "space_group": "Imma", "share_of_atoms": 0.333, "formation_energy_eV_per_atom": -0.17, "structure_is_by_analogy": true}], "energy_above_that_mixture_meV_per_atom": 89}, "notes_on_the_results": {"notes": ["No lower state came from starting with parallel spins."]}, "run_times": {"relaxation_and_ground_state": ["The learned potential PET-MAD, first guess at the structure, which DFT may not use (9 atoms): 11 s on 4 vCPUs (AMD EPYC).", "r²SCAN single point, 2 runs (9 atoms): 11 s (243 k-points, light settings) and 12 s (60 k-points, spin-polarised) on 4 vCPUs (AMD EPYC).", "r²SCAN single point, 3 runs (9 atoms): from 7 s (243 k-points, spin-polarised, light settings) to 8 s (588 k-points) on 16 vCPUs (AMD EPYC), summing to 23 s.", "r²SCAN relaxation, 2 runs (9 atoms): 12 s (280 k-points, 7 steps) and 15 s (588 k-points, 5 steps) on 16 vCPUs (AMD EPYC).", "r²SCAN single point with band energies (9 atoms, 288 k-points, bands at 433 k-points): 14 s on 16 vCPUs (AMD EPYC).", "Together these used 19 vCPU-minutes."]}}